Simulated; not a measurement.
{"formula": "ScNbFe", "space_group": "Amm2", "property": "relaxed structure and formation energy", "method": {"name": "r²SCAN", "program": "dft", "known_error": "On magnetic metals in our tests, it missed measured formation enthalpies by 0.08 eV per atom and volumes by 2% on average. Its competing phases and elements may have used any of our builds. Put on one zero, their energies agreed within 0.13 meV per atom in nine of ten, but about one magnetic run in fifty ended in another state."}, "notes": ["A learned potential took the relaxation's first steps, and DFT finished it. No distortion of lower symmetry was looked for, except any that an order of spins or orbitals brings, so the crystal may be unstable against one.", "The hull is built from a list of measured and predicted phases of these elements, in the same method. Most of those were relaxed by a learned potential and then loosely by DFT, which in a few left the potential's cell as it was.", "In our tests the cohesive energies of 22 transition metals missed by 0.4 eV per atom on average, and a compound carries its elements' errors in proportion.", "The states at the Fermi level are averaged over about 0.1 eV.", "A label such as Sc1 counts that element's sites, in the structure's order.", "The formation energy is relative to hcp Sc (ferromagnetic in r²SCAN, unlike the real metal; the moments lower that metal by about 40 meV per Sc atom), bcc Nb and ferromagnetic bcc Fe.", "Our list of phases has no other structure of this formula, so none was compared.", "r²SCAN puts the magnetic metals Cr, Fe and Co too low in energy beside many of their compounds, so one that has been made can seem unstable, most of all where that element is among its competing phases. In our tests, the formation energies of CoSb, Co₂P, Zr₂Co, HfCo₂, FeGe, FeSi and Cr₃Si lay about 0.1 to 0.2 eV per atom above measured ones, but those of Pt's alloys with Cr or Fe (CrPt₃, FePt, FePt₃ and Fe₃Pt) lay about as far below.", "r²SCAN can give a metal moments that are too large, or that the real one lacks, and can choose the wrong order."], "caution": "Some of these results are doubtful; see the notes after them.", "values": {"formation_energy_eV_per_atom": 0.062, "energy_above_hull_meV_per_atom": 144, "cohesive_energy_eV_per_atom": 4.98, "band_gap_eV": 0.0, "states_at_fermi_level_per_eV_per_atom": 0.98, "unenhanced_sommerfeld_coefficient_mJ_per_K2_per_mol_of_atoms": 2.3, "density_g_per_cm3": 6.15, "volume_Å3_per_atom": 17.44, "magnetic_order": "ferromagnetic", "kind_of_order_is_decided_in_this_method": false, "net_moment_μB_per_formula_unit": 1.12, "dimensions_of_bonding": 3, "is_polar": true, "nearest_neighbours_Å": {"Fe–Fe": 2.45, "Nb–Fe": 2.58, "Sc–Fe": 2.91, "Sc–Sc": 2.98}, "neighbours": {"Sc1": "5 Fe (2 at 2.91, 1 at 2.95 and 2 at 3.18 Å), 7 Nb at 3.08 to 3.23 Å and 4 Sc (1 at 3.19, 2 at 3.29 and 1 at 3.40 Å)", "Sc2": "4 Sc (1 at 2.98, 1 at 3.19 and 2 at 3.29 Å), 7 Fe at 3.04 to 3.21 Å and 5 Nb (1 at 3.07, 2 at 3.12 and 2 at 3.14 Å)", "Nb1": "4 Fe (3 at 2.59 and 1 at 2.66 Å), 2 Nb at 2.82 Å and 6 Sc at 3.07 to 3.17 Å [icosahedron]", "Nb2": "2 Fe at 2.58 and 2.73 Å, 4 Nb (1 at 2.62, 1 at 2.75 and 2 at 2.82 Å) and 6 Sc (2 at 3.08, 2 at 3.12 and 2 at 3.23 Å) [icosahedron]", "Fe1": "6 Nb (2 at 2.58, 2 at 2.66 and 2 at 2.73 Å) and 6 Sc (4 at 3.18 and 2 at 3.21 Å) [icosahedron]", "Fe2 and Fe3": "4 Fe (2 at 2.45 to 2.47 and 2 at 2.86 to 2.90 Å), 2 Nb at 2.59 Å and 6 Sc at 2.91 to 3.07 Å [icosahedron]"}, "lowest_mixture_of_other_formulas": [{"formula": "ScFe2", "space_group": "Fd-3m", "share_of_atoms": 0.5, "formation_energy_eV_per_atom": -0.164, "structure_is_from": "the Materials Project"}, {"formula": "Nb", "share_of_atoms": 0.333}, {"formula": "Sc", "share_of_atoms": 0.167}], "energy_above_that_mixture_meV_per_atom": 144}, "structure": {"cell": {"a": 8.519, "b": 5.367, "c": 9.151}, "sites": [["Sc", "4c", 0.1996, 0, 0], ["Sc", "4c", 0.3252, 0, 0.3285], ["Nb", "4c", 0.2659, 0, 0.6589], ["Nb", "4d", 0, 0.2436, 0.2633], ["Fe", "2a", 0, 0, 0.506], ["Fe", "2b", 0.5, 0, 0.8399], ["Fe", "4e", 0.5, 0.2301, 0.0705]], "relaxed_in": "r²SCAN", "before_relaxation": {"source": "a calculated one from the Alexandria database", "space_group": "Amm2", "cell": {"a": 8.534, "b": 5.349, "c": 8.973}, "sites": [["Sc", "4c", 0.2029, 0, 0], ["Sc", "4c", 0.3282, 0, 0.3315], ["Nb", "4c", 0.2803, 0, 0.6611], ["Nb", "4d", 0, 0.2461, 0.2591], ["Fe", "2a", 0, 0, 0.5061], ["Fe", "2b", 0.5, 0, 0.8489], ["Fe", "4e", 0.5, 0.2305, 0.0757]]}}, "notes_on_the_results": {"notes": ["The magnetic order is undecided, since the lowest states are too close to rank with confidence."]}, "run_times": {"relaxation_and_ground_state": ["The learned potential PET-OMat, first guess at the structure, which DFT may not use (12 atoms): 13 s on 4 vCPUs (AMD EPYC).", "r²SCAN single point (12 atoms, 48 k-points, spin-polarised): 87 s on 4 vCPUs (Intel Xeon).", "r²SCAN single point, 2 runs (12 atoms, spin-polarised, light settings): 22 s (180 k-points) and 38 s (240 k-points) on 16 vCPUs (AMD EPYC).", "r²SCAN relaxation, 5 runs (spin-polarised): from 28 s (12 atoms, 180 k-points, 7 steps) to 50 s (24 atoms, 90 k-points, 6 steps) on 16 vCPUs (AMD EPYC), summing to 3.4 min.", "r²SCAN single point (12 atoms, 240 k-points, light settings): 41 s on 4 vCPUs (Intel Xeon).", "r²SCAN single point, 26 runs (spin-polarised): from 11 s (12 atoms, 240 k-points, light settings) to 1.7 min (24 atoms, 120 k-points, light settings) on 16 vCPUs, summing to 16 min.", "r²SCAN single point with band energies (12 atoms, 480 k-points, bands at 193 k-points, spin-polarised): 44 s on 16 vCPUs (AMD EPYC).", "Together these used 5.8 vCPU-hours."]}}